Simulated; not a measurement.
{"formula": "PdH6C4O4", "space_group": "P2_1/m", "property": "refractive index and optical absorption", "method": {"name": "r²SCAN+rVV10 by independent particles, moved to HSE06's gap, without excitons, local fields, phonons or spin–orbit coupling", "program": "dft", "known_error": "In our tests on 54 crystals with direct gaps over 1.2 eV, it missed the refractive index measured below the gap by 3% on average, while Abbe numbers were about a quarter too high, and absorption near the edge was often only half the measured."}, "notes": ["If this gap lies between the filled and the empty d levels of Pd, excitations within that shell can absorb light far below it.", "The onsets share the error of HSE06's gap. We have no test on such crystals, and in our tests on nine compounds of Pd, Pt or Ir without moments, none an oxide, fluoride or chloride, HSE06 missed the measured gap by 0.3 eV on average, either way.", "Coordinates of k are in the reciprocal axes of the conventional cell."], "caution": "Some of these results are doubtful; see the notes after them.", "values": {"refractive_index_at_long_wavelengths": 1.67, "electronic_permittivity": 2.79, "refractive_index_at_589_nm": 1.7, "refractive_index_at_589_nm_by_polarisation": {"at 20° from c": 1.67, "at 13° from a": 1.7, "along b": 1.74}, "birefringence_at_long_wavelengths": 0.07, "birefringence_at_589_nm": 0.071, "abbe_number": null, "onset_of_direct_absorption_at_1_per_μm_eV": 4.69, "onset_above_band_gap_eV": 2.15, "onset_of_direct_absorption_at_10_per_μm_eV": 5.63, "direct_absorption_at_589_nm_per_μm": 0, "efficiency_of_an_ideal_solar_cell_0.5_μm_thick_by_direct_absorption_percent": 0.1}, "structure": {"cell": {"a": 7.353, "b": 5.775, "c": 7.705, "beta": 97.21}, "sites": [["Pd", "2a", 0, 0, 0], ["H", "2e", 0.3534, 0.25, 0.5805], ["H", "2e", 0.543, 0.25, 0.3552], ["H", "4f", 0.1707, 0.0954, 0.46], ["H", "4f", 0.3989, 0.5965, 0.8287], ["C", "2e", 0.1132, 0.25, 0.7005], ["C", "2e", 0.2057, 0.25, 0.5377], ["C", "2e", 0.3344, 0.25, 0.1377], ["C", "2e", 0.5327, 0.25, 0.2124], ["O", "4f", 0.0814, 0.0539, 0.7634], ["O", "4f", 0.2595, 0.0538, 0.1099]], "relaxed_in": "r²SCAN+rVV10", "starting_structure": "a measured one from the Crystallography Open Database"}, "ground_state": {"method": "r²SCAN+rVV10", "program": "dft", "energy_above_hull_meV_per_atom": 184, "magnetic_order": "none"}, "notes_on_the_results": {"notes": ["Every transition is moved up by 1.66 eV, which makes the least direct gap 2.55 eV, as in HSE06. That is also its band gap, to within 0.02 eV.", "The transition across r²SCAN+rVV10's least direct gap, at the zone-boundary point k = (0, 0, 0.5), is forbidden or nearly so: its Kane energy 2|p|²/m is under 0.01 eV. No transition at that point up to 3.0 eV higher has a mean Kane energy of 1 eV.", "Direct absorption that is under 1 per μm, but can still matter in a thick piece, begins at the least direct gap of 2.55 eV.", "Some polarisation reaches 1 per μm at 4.68 eV, and at 5.05 eV all of them do, a spread of 0.38 eV. The first polarisation lies along b and the last at 39° from c, 90° apart.", "Up to 10 eV, the mean ε₂, smoothed, has peaks of 6.1 at 6.5 eV, 1.7 at 7.5 eV and 2.0 at 9.1 eV.", "The mean index rises by 0.0226 from 656 to 486 nm, for an Abbe number of 31.0, which doesn't count, since the crystal absorbs at or near those wavelengths.", "Sunlight (AM1.5G) offers 5.7 mA/cm² above the band gap of 2.54 eV, of which a film 500 nm thick on a mirror, with no reflection at its front, absorbs 0.1. With only the radiative loss of a perfect absorber with that gap, a film's efficiency would be 0.1%. That is as uncertain as the absorption near the edge.", "The shift exceeds the gap that it corrects, so the strength of the absorption near the edge is uncertain. Local fields would lower the index and the absorption most for light polarised perpendicular to its chains.", "The remaining notes are on the crystal's structure and ground state.", "Its volume ends 6% smaller than in the measured structure from which it began. The calculation leaves out thermal and zero-point expansion.", "In our tests on compounds of Rh, Ir, Pd, Pt or Au with oxygen or a halogen, so narrow a gap in r²SCAN+rVV10 was typically 45 to 65% narrower than HSE06's, which may itself be too wide."]}, "run_times": {"this_property": ["HSE06 single point with band energies (30 atoms, 54 k-points, bands at 6 k-points): 34 s on 16 vCPUs (AMD EPYC).", "r²SCAN+rVV10 single point with independent-particle optics, 2 runs (30 atoms, 96 k-points): 18 s (1 k-point for the optics, 47 empty bands) and 6.2 min (87 empty bands) on 16 vCPUs (AMD EPYC).", "Together these used 1.9 vCPU-hours."]}}